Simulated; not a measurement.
{"formula": "HfRuRhGa", "space_group": "F-43m", "property": "optical response and colour of a metal", "method": {"name": "r²SCAN", "program": "dft", "known_error": "In our tests on 21 metals, its reflectance near 633 nm missed the measured one by 4 percentage points in the median, but by 19 to 28 in copper, TiN and AuAl₂, and in an earlier test by 38 in VN."}, "notes": ["The spectrum is that of independent particles, without local fields or spin–orbit coupling. The free electrons' damping isn't calculated, but taken as 0.1 eV. The transitions between bands are smeared by 0.1 eV, and their lifetimes, which would smooth peaks and dips, are left out.", "A reflectance is a flat surface's at normal incidence, and the colour is that of its mirror reflection in daylight. They and ε are means over polarisations. The film is free-standing and has that mean ε, and the sunlight is AM1.5G. The sphere is far smaller than the wavelength, and a value for a range is a mean over photon energy. The dip is the lowest clear local minimum from 390 to 750 nm, and its place is only rough.", "The lowest plasmon is taken as the first energy at which ε₁ rises through zero with an ε₂ under 2, or under 5 if that zero is sharp. The strongest peak of energy loss can lie far higher. Over 8 eV ε₁ often grazes zero, so the plasmon can be many eV wide, and another zero could have counted. Its energy hasn't been tested against measurement."], "structure": {"cell": {"a": 6.233}, "sites": [["Hf", "4a", 0, 0, 0], ["Ru", "4c", 0.25, 0.25, 0.25], ["Rh", "4d", 0.75, 0.75, 0.75], ["Ga", "4b", 0.5, 0.5, 0.5]], "relaxed_in": "r²SCAN", "starting_structure": "a calculated one from the Open Quantum Materials Database"}, "values": {"unscreened_plasma_energy_of_free_electrons_eV": 1.81, "lowest_plasmon_eV": 14.86, "interband_onset_eV": null, "reflectance_percent": {"450 nm": 40, "550 nm": 49, "633 nm": 51, "650 nm": 51}, "permittivity_at_633_nm": {"ε1": 8.5, "ε2": 22}, "dip_in_reflectance": {"wavelength_nm": 440, "reflectance_percent": 39}, "interband_ε2": {"0.5 eV": 31, "0.75 eV": 28, "1 eV": 29, "1.25 eV": 26, "1.5 eV": 25, "2 eV": 22, "3 eV": 13, "5 eV": 19}, "colour_CIELAB": {"L*": 75, "a*": 1, "b*": 8, "C*": 8}, "sunlight_absorbed_by_an_opaque_piece_percent": 49, "daylight_through_a_10_nm_film_percent": 24, "absorption_of_a_small_sphere_in_water_um2_per_um3": {"400 to 700 nm": 11, "700 to 1350 nm": 3.7}, "mean_interband_ε2_from_800_to_2500_nm": 28}, "ground_state": {"method": "r²SCAN", "program": "dft", "energy_above_hull_meV_per_atom": 0, "magnetic_order": "none"}, "notes_on_the_results": {"notes": ["The mean ε₁ first rises through zero at 0.21 eV, but with an ε₂ of 50 that is too damped to count as a plasmon. The lowest zero that is sharp, or has little loss, is the plasmon at 14.86 eV.", "Up to 8 eV, the mean ε₂ of the transitions between bands has local peaks of 32 at 0.5 eV, 18 at 3.6 eV and 19 at 5.0 eV. It is already over 1 at 0.3 eV, the lowest energy that is looked at, so no onset is given. A clear window, in which it stays under 1 just above the plasmon, is looked for only where the plasmon lies under 5 eV.", "Between 0.5 and 5 eV, a small sphere of it in water absorbs with its most prominent peak at 2.72 eV, where its cross-section for each volume is 14 μm² per μm³ and ε is 6.7 + 13i. By 5 eV that cross-section has risen further, to 26. The sphere's plasmon needs ε₁ near −3.5 and a small ε₂."]}, "run_times": {"this_property": ["r²SCAN single point with independent-particle optics (4 atoms, 1,024 k-points, 35 empty bands, k·p interpolation between the k-points): 2.3 min on 4 vCPUs (AMD EPYC)."]}}